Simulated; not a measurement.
{"formula": "Fr3Sb2Br9", "space_group": "P-3m1", "property": "Mössbauer parameters", "of": {"nucleus": "121Sb"}, "method": {"name": "r²SCAN+rVV10", "program": "dft", "known_error": "In our tests its isomer shifts missed 16 measured ones by 0.5 mm/s on average, and its quadrupole couplings missed 83 measured ones of various elements, three of them Sb's, by 10% in the median."}, "notes": ["The parameters are for atoms at rest. Velocities are for the γ ray of 37.13 keV. The coupling is eQVzz, for the ground level's tabulated quadrupole moment Q of −543 mb (Stone, IAEA, INDC(NDS)-0833, 2021).", "The isomer shift is against InSb, from the density at the nucleus by a straight line that is fitted to the measured shifts of 16 sites. In our tests that line put InSb itself at +0.47 mm/s, and not at zero. How well it ranks similar crystals hasn't been tested.", "Spin–orbit coupling is left out, which can move the gradients at and beside Sb. In our tests it moved some heavy elements' by next to nothing, and Bi's in Bi₂Se₃ by over half.", "The remaining notes are on the crystal's structure and ground state.", "Nearly all the compounds of Fr from which the hull is built are copies of like elements' compounds, so a missing competing phase is likelier than usual.", "The gap of a halide in r²SCAN+rVV10 is typically 25 to 35% too narrow, by our tests.", "With spin–orbit coupling a gap in r²SCAN+rVV10 is usually too narrow, so it needn't be nearer the real one than the gap without."], "structure": {"cell": {"a": 7.884, "c": 9.717}, "sites": [["Fr", "1a", 0, 0, 0], ["Fr", "2d", "1/3", "2/3", 0.33], ["Sb", "2d", "1/3", "2/3", 0.8099], ["Br", "3e", 0.5, 0, 0], ["Br", "6i", 0.1688, 0.8312, 0.6616]], "relaxed_in": "r²SCAN+rVV10", "starting_structure": "a guess, made by putting other elements into another crystal's structure, with its cell estimated from like compounds, by learned potentials and a fit to DFT's volumes"}, "values": {"sites": {"Sb": {"isomer_shift_mm_per_s": -8.63, "quadrupole_coupling_mm_per_s": 1.8, "Vzz_1e21_V_per_m2": -4.12, "asymmetry": 0, "Vzz_axis": "along c"}}}, "ground_state": {"method": "r²SCAN+rVV10", "program": "dft", "energy_above_hull_meV_per_atom": 0, "magnetic_order": "none"}, "notes_on_the_results": {"notes": ["By Löwdin's projections, Sb's valence shell holds 1.93 s and 2.19 p electrons, of which the p orbital along the axis of Vzz holds 0.76 electrons, and the two across it 0.72 each on average. These counts move charge from anions to cations, so they compare only between sites with like neighbours, and to about 0.03 electron. In our tests an imbalance of under 0.2 electron followed the gradient poorly. In a few test crystals an s electron was worth about −19 mm/s of shift, and a p electron +1."]}, "run_times": {"this_property": ["r²SCAN+rVV10 single point with electric field gradients (14 atoms, 100 k-points): 86 s on 4 vCPUs (Intel Xeon).", "r²SCAN+rVV10 single point (14 atoms, 100 k-points): 78 s on 4 vCPUs (Intel Xeon).", "Together these used 11 vCPU-minutes."]}}